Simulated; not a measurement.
{"subject": "A step of wet etching: the Si–Ge bond of Si(OSiH₃)(GeH₃)₂–GeH₃, attacked in water by water, with 3 further water molecules", "context": "The cluster is a free molecule that stands for one site of SiGe under its native oxide, with no lattice to hold it. The etchant is met in rinses and every aqueous bath. Clusters and etchants are crossed systematically, so this needn't be a workable etch, and one step's rate isn't a film's etch rate.", "cluster_smiles": "[SiH3]O[Si:1]([GeH3])([GeH3])[GeH3:2]", "etchant_smiles": "[OH2:3]", "numbered_atoms": "1 is the centre, 2 leaves it, and 3 or an atom like it attacks. Protons on N, O, S and halogens are free to move, so the names are of the starting forms.", "total_charge": 0, "method": {"search": "A learned potential (OrbMol-v2), with a correction for the solvent that we fitted to DFT, searched at random for the complexes, intermediates and saddles, with protons passing directly or by way of the other molecules. It kept only paths on which the named etchant breaks the named bond, though a water may bind the centre too, and which leave the cluster's other bonds whole. So an attack by another of the molecules, on another bond or on a capping group may be faster. Most of that search ran on a quicker network that we taught to copy the potential, which then refined the lowest. All structures are closed shells, so no path by way of radicals, or of the solid's own electrons and holes, was searched.", "structures_and_vibrations": "B3LYP-D4 in PySCF, in a C-PCM continuum of water with SMD's radii (but at least 2 Å for metals), then converged the lowest candidates, followed each saddle downhill to both its ends by relaxations in short steps, and gave the vibrations, by differences of its forces. Its basis is def2-SVP on H to F, and def2-TZVP on heavier atoms without the main groups' f functions, with diffuse functions on N, chalcogens and halogens. Every structure, vibration and energy here is from DFT or beyond. ", "energies": "Final energies are single points by PySCF, in the def2-TZVPD basis with density fitting, in SMD's continuum of water at 25 °C, with SMD18's radii for Br and I and at least 2 Å for each metal. Elements past Kr have def2's scalar-relativistic core potentials, and there is no other relativity, no spin–orbit coupling and no counterpoise correction. The second continuum is C-PCM, with 1.2 times the van der Waals radii (1.32 Å for H, and at least 2.4 Å for metals) and no surface tensions. The values in a vacuum are on the same structures. There most ions with two or more negative charges don't bind their last electrons, which only the basis holds in. CCSD(T) is a composite estimate of its basis limit in a vacuum, with ωB97M-V's solvation energy added: Hartree–Fock in quadruple zeta, MP2's correlation extrapolated from triple and quadruple zeta (both by PySCF), and Psi4's DLPNO-CCSD(T) less its local MP2 in triple zeta, with its normal cut-offs, but for a tight one on pairs and looser ones on triples. The bases are jun-cc-pV(n+d)Z for H, B to F and Al to Cl, cc-pwCVnZ for the d block, and aug-cc-pwCVnZ less its highest diffuse shell for the heavier p block, with core potentials from Cu on. The d block's outer cores and the heavier p block's d shells are correlated, and other cores are frozen. On 14 small reactions of ours, the local approximation was 0.014 eV (0.6% of their mean size) from canonical CCSD(T) on average, and at most 0.04 eV (3%), and bound every complex a little too weakly.", "charges_and_bond_orders": "Charges, Wiberg's bond orders (both in intrinsic atomic orbitals) and frontier levels are ωB97M-V's in SMD. Atoms are numbered by their lines in that point's own structure, and angles are in degrees.", "free_energies": "A free energy adds to each method's energy the zero-point and thermal terms of a rigid rotor and harmonic oscillator, with Grimme's free-rotor entropy for soft modes, at 1 mol/L. Each state is the lowest arrangement that was found for it, with no symmetry number or entropy of conformers, so values are for one bond. Changes of conformer and of hydrogen bonds, the moves of protons away from an intermediate's centre or within the reactants' and products' complexes, and a metal's uptake of water are all taken to be fast.", "barriers_and_rates": "The barrier is the largest rise in free energy along the path, from the separate reactants, their complex, or any intermediate that is reached before that rise's top. B3LYP-D4, with estimated thermal terms, judges which minima off the path are so reached. But where such a minimum seemed deep enough to raise the barrier, and its way in lay within about 30 kJ/mol of that top, ωB97M-V at 25 °C settles it for all methods. Every method's barrier is along the path that is lowest by ωB97M-V, which needn't be its own lowest. Rates are Eyring's, with no tunnelling or recrossing. The continuum is that of pure water at 25 °C at every temperature, which is a rough stand-in for a hot or concentrated bath, and its own entropy is counted in the energy. Bringing molecules together costs a gas's entropy here, so a barrier from the separate reactants probably grows too fast with temperature, by roughly 15 kJ/mol in 100 K, and these rates give no reliable activation energy."}, "known_errors": "These calculations missed their check against measurements, in every method. On 31 measured rates of molecules in water, ωB97M-V's barriers are 13 kJ/mol (17%) off on average, which is over a hundredfold in rate. It orders 49 of 53 clearly different pairs of molecules' rates rightly, but its differences are about as far off as the measured ones are large. Against 19 etch rates of Si, Ge and their compounds, each taken as one site's barrier, it's 27 kJ/mol (30%) off, and orders only 16 of 21 clear pairs rightly, so it doesn't predict selectivities. Its 22 activation energies are 30 kJ/mol (51%) too low on average. No molecule tested an oxidation, fluoride's attack on Si, or any bond of Si or Ge but Si–O, and nothing tested HfO₂, ZrO₂, a low-k film or any III–V compound but AlN. For bonds of Ge, ωB97M-V rightly makes SiGe slower than Si in TMAH, but with a barrier 40 kJ/mol (46%) too high. That of Ge in H₂O₂ is 57 (83%) too high, which wrongly makes it slower than Si there, though it really etches far faster. In our own tests, three new searches in place of the one, with an earlier and less thorough way of following them up, moved 102 barriers by 4 kJ/mol (6%) on average, 13 of them by over 10, and by at most 26. Converging and vibrating the structures again in a triple-zeta basis on every atom moved 21 smaller cases' barriers by 1.2 kJ/mol (1.4%) on average, and by at most 4. The forces leave out the grid's response. Adding it, on a finer grid, moved 34 structures' free energies by 0.3 kJ/mol on average (0.4% of a typical barrier), and by at most 3.", "separate_reactants": {"about": "The zero of every level is the cluster alone at 1 mol/L, and the etchant together with its waters at 13.8 mol/L, which is pure water's 55.3 shared among such clusters, each in the continuum.", "cluster": {"centre": "Si3", "centre's_charge": 0.62, "centre's_neighbours": [{"atoms": "Si3–Ge6", "group": "GeH₃, which leaves", "length_ang": 2.398, "bond_order": 0.95, "charge": 0.2}, {"atoms": "Si3–O2", "group": "O(Si)", "length_ang": 1.664, "bond_order": 0.72, "charge": -1.0, "hydrogen_bonds_accepted": 0, "angle_from_the_leaving_atom": 110}, {"atoms": "Si3–Ge4", "group": "GeH₃", "length_ang": 2.397, "bond_order": 0.95, "charge": 0.2, "angle_from_the_leaving_atom": 109}, {"atoms": "Si3–Ge5", "group": "GeH₃", "length_ang": 2.392, "bond_order": 0.96, "charge": 0.22, "angle_from_the_leaving_atom": 110}], "highest_filled_eV": -9.113, "lowest_empty_eV": 0.931}, "etchant_with_its_waters": {"molecules": "4 H₂O", "highest_filled_eV": -11.552}}, "mechanism": "direct: no adduct of the new group was found to lie on the path", "lowest_path_found": [{"point": "the reactants' complex", "molecules": "Ge₃Si₂H₁₂O + 4 H₂O", "free_energy_at_25_C_kJ_per_mol": {"ωB97M-V": 25.3, "PBE0-D3(BJ)": 24.2, "r²SCAN-D4": 24.9, "LC-ωPBE-D3(BJ)": 24.5, "ωB97M-V in C-PCM": 41.0}, "energy_without_thermal_terms_by_ωB97M-V_kJ_per_mol": -30.3, "centre": "Si3", "centre's_charge": 0.59, "centre's_neighbours": [{"atoms": "Si3–Ge6", "group": "GeH₃, which leaves", "length_ang": 2.4, "bond_order": 0.95, "charge": 0.2}, {"atoms": "Si3–O2", "group": "O(Si)", "length_ang": 1.678, "bond_order": 0.7, "charge": -0.99, "hydrogen_bonds_accepted": 1, "angle_from_the_leaving_atom": 109}, {"atoms": "Si3–Ge4", "group": "GeH₃", "length_ang": 2.4, "bond_order": 0.95, "charge": 0.21, "angle_from_the_leaving_atom": 109}, {"atoms": "Si3–Ge5", "group": "GeH₃", "length_ang": 2.394, "bond_order": 0.96, "charge": 0.23, "angle_from_the_leaving_atom": 111}]}, {"point": "saddle 1", "what": "Between the two ends of its descents, Si3–O7 forms, Si3–Ge6 breaks and H24 moves from O7 to O8.", "unstable_mode_per_cm": "80i", "that_mode_mostly_changes": ["Si3–Ge6", "O7–H24"], "free_energy_at_25_C_kJ_per_mol": {"ωB97M-V": 86.2, "PBE0-D3(BJ)": 84.4, "r²SCAN-D4": 78.8, "LC-ωPBE-D3(BJ)": 94.0, "ωB97M-V in C-PCM": 97.1}, "energy_without_thermal_terms_by_ωB97M-V_kJ_per_mol": 40.8, "centre": "Si3", "centre's_charge": 0.93, "centre's_neighbours": [{"atoms": "Si3–Ge6", "group": "GeH₃, which leaves", "length_ang": 2.731, "bond_order": 0.56, "charge": -0.14}, {"atoms": "Si3–O2", "group": "O(Si)", "length_ang": 1.676, "bond_order": 0.68, "charge": -1.0, "hydrogen_bonds_accepted": 0, "angle_from_the_leaving_atom": 91}, {"atoms": "Si3–Ge4", "group": "GeH₃", "length_ang": 2.401, "bond_order": 0.91, "charge": 0.14, "angle_from_the_leaving_atom": 86}, {"atoms": "Si3–Ge5", "group": "GeH₃", "length_ang": 2.4, "bond_order": 0.92, "charge": 0.17, "angle_from_the_leaving_atom": 85}, {"atoms": "Si3–O7", "group": "OH", "length_ang": 1.821, "bond_order": 0.46, "charge": -0.85, "hydrogen_bonds_accepted": 1, "angle_from_the_leaving_atom": 177}], "other_changing_bonds": [{"atoms": "O7–H24", "length_ang": 1.379, "bond_order": 0.28}, {"atoms": "O8–H24", "length_ang": 1.086, "bond_order": 0.56}]}, {"point": "intermediate 1", "what": "an intermediate with the bond broken and a new group on the centre", "molecules": "Ge₂Si₂H₁₀O₂ + GeH₃⁻ + H₃O⁺ + 2 H₂O", "free_energy_at_25_C_kJ_per_mol": {"ωB97M-V": 68.5, "PBE0-D3(BJ)": 68.4, "r²SCAN-D4": 61.9, "LC-ωPBE-D3(BJ)": 82.9, "ωB97M-V in C-PCM": 81.6}, "energy_without_thermal_terms_by_ωB97M-V_kJ_per_mol": 25.9, "centre": "Si3", "centre's_charge": 1.1, "centre's_neighbours": [{"atoms": "Si3–Ge6", "group": "GeH₃, which leaves", "length_ang": 4.108, "bond_order": 0, "charge": -0.34}, {"atoms": "Si3–O2", "group": "O(Si)", "length_ang": 1.649, "bond_order": 0.72, "charge": -1.0, "hydrogen_bonds_accepted": 0, "angle_from_the_leaving_atom": 86}, {"atoms": "Si3–Ge4", "group": "GeH₃", "length_ang": 2.387, "bond_order": 0.94, "charge": 0.2, "angle_from_the_leaving_atom": 155}, {"atoms": "Si3–Ge5", "group": "GeH₃", "length_ang": 2.397, "bond_order": 0.92, "charge": 0.17, "angle_from_the_leaving_atom": 80}, {"atoms": "Si3–O9", "group": "OH", "length_ang": 1.669, "bond_order": 0.74, "charge": -0.86, "hydrogen_bonds_accepted": 1, "angle_from_the_leaving_atom": 48}]}, {"point": "saddle 2", "what": "Between the two ends of its descents, H23 moves from O7 to O9 and H27 moves from O9 to Ge6.", "unstable_mode_per_cm": "1273i", "that_mode_mostly_changes": ["O9–H27", "Ge6–H27"], "free_energy_at_25_C_kJ_per_mol": {"ωB97M-V": 75.4, "PBE0-D3(BJ)": 68.8, "r²SCAN-D4": 56.9, "LC-ωPBE-D3(BJ)": 83.5, "ωB97M-V in C-PCM": 86.8}, "energy_without_thermal_terms_by_ωB97M-V_kJ_per_mol": 41.3, "centre": "Si3", "centre's_charge": 1.11, "centre's_neighbours": [{"atoms": "Si3–Ge6", "group": "GeH₃, which leaves", "length_ang": 4.095, "bond_order": 0, "charge": -0.12}, {"atoms": "Si3–O2", "group": "O(Si)", "length_ang": 1.659, "bond_order": 0.7, "charge": -1.01, "hydrogen_bonds_accepted": 0, "angle_from_the_leaving_atom": 94}, {"atoms": "Si3–Ge4", "group": "GeH₃", "length_ang": 2.393, "bond_order": 0.93, "charge": 0.19, "angle_from_the_leaving_atom": 151}, {"atoms": "Si3–Ge5", "group": "GeH₃", "length_ang": 2.399, "bond_order": 0.91, "charge": 0.16, "angle_from_the_leaving_atom": 79}, {"atoms": "Si3–O9", "group": "OH", "length_ang": 1.641, "bond_order": 0.81, "charge": -0.92, "hydrogen_bonds_accepted": 1, "angle_from_the_leaving_atom": 43}], "other_changing_bonds": [{"atoms": "Ge6–H27", "length_ang": 1.862, "bond_order": 0.53}, {"atoms": "O7–H23", "length_ang": 1.061, "bond_order": 0.59}, {"atoms": "O9–H23", "length_ang": 1.435, "bond_order": 0.24}, {"atoms": "O9–H27", "length_ang": 1.237, "bond_order": 0.39}]}, {"point": "the products' complex", "molecules": "Ge₂Si₂H₁₀O₂ + GeH₄ + 3 H₂O", "free_energy_at_25_C_kJ_per_mol": {"ωB97M-V": -61.0, "PBE0-D3(BJ)": -45.0, "r²SCAN-D4": -56.4, "LC-ωPBE-D3(BJ)": -56.0, "ωB97M-V in C-PCM": -53.6}, "energy_without_thermal_terms_by_ωB97M-V_kJ_per_mol": -101.6, "centre": "Si3", "centre's_charge": 1.13, "centre's_neighbours": [{"atoms": "Si3–Ge6", "group": "GeH₄, which leaves", "length_ang": 4.277, "bond_order": 0, "charge": 0.38}, {"atoms": "Si3–O2", "group": "O(Si)", "length_ang": 1.648, "bond_order": 0.72, "charge": -1.0, "hydrogen_bonds_accepted": 0}, {"atoms": "Si3–Ge4", "group": "GeH₃", "length_ang": 2.398, "bond_order": 0.92, "charge": 0.17}, {"atoms": "Si3–Ge5", "group": "GeH₃", "length_ang": 2.396, "bond_order": 0.92, "charge": 0.17}, {"atoms": "Si3–O7", "group": "OH", "length_ang": 1.654, "bond_order": 0.77, "charge": -0.9, "hydrogen_bonds_accepted": 1}], "imaginary_modes_counted_as_real_per_cm": ["16i"]}], "barrier": {"at_25_C_kJ_per_mol": {"ωB97M-V": 86.2, "PBE0-D3(BJ)": 84.4, "r²SCAN-D4": 78.8, "LC-ωPBE-D3(BJ)": 94.0, "ωB97M-V in C-PCM": 97.1}, "range_over_the_methods_kJ_per_mol": 18.3, "that_range_as_percent_of_ωB97M-V's_barrier": 21, "by_ωB97M-V_it_runs": "from the separate reactants to saddle 1", "its_parts_by_ωB97M-V_kJ_per_mol": {"energy_in_a_vacuum": 92.0, "the_continuum": -51.2, "zero_point_energy": -2.1, "thermal_enthalpy": -0.7, "minus_T_times_entropy": 48.2}, "the_same_rise_by_the_structures'_B3LYP-D4_kJ_per_mol": 104.7}, "rates": [{"celsius": 25, "barrier_by_ωB97M-V_kJ_per_mol": 86.2, "log10_of_the_rate_per_second_in_pure_water": {"ωB97M-V": -2.3, "PBE0-D3(BJ)": -2.0, "r²SCAN-D4": -1.0, "LC-ωPBE-D3(BJ)": -3.7, "ωB97M-V in C-PCM": -4.2}}, {"celsius": 80, "barrier_by_ωB97M-V_kJ_per_mol": 95.2, "log10_of_the_rate_per_second_in_pure_water": {"ωB97M-V": -1.2, "PBE0-D3(BJ)": -0.9, "r²SCAN-D4": -0.1, "LC-ωPBE-D3(BJ)": -2.4, "ωB97M-V in C-PCM": -2.8}}, {"celsius": 160, "barrier_by_ωB97M-V_kJ_per_mol": 108.3, "log10_of_the_rate_per_second_in_pure_water": {"ωB97M-V": -0.1, "PBE0-D3(BJ)": 0.1, "r²SCAN-D4": 0.8, "LC-ωPBE-D3(BJ)": -1.0, "ωB97M-V in C-PCM": -1.4}}], "another_path": {"mechanism": "associative: the centre takes a new group, and the bond breaks afterwards", "points": ["the reactants' complex", {"point": "saddle 3", "what": "Between the two ends of its descents, Si3–O9 forms, H23 moves from O7 to O8 and H24 moves from O9 to O7.", "unstable_mode_per_cm": "337i", "that_mode_mostly_changes": ["O7–H23", "O8–H23"], "free_energy_at_25_C_kJ_per_mol": {"ωB97M-V": 94.1, "PBE0-D3(BJ)": 87.6, "r²SCAN-D4": 79.1, "LC-ωPBE-D3(BJ)": 97.7, "ωB97M-V in C-PCM": 102.0}, "energy_without_thermal_terms_by_ωB97M-V_kJ_per_mol": 43.3, "note": "By ωB97M-V, with the thermal terms, it lies under a neighbouring minimum, and so is no barrier from that side.", "centre": "Si3", "centre's_charge": 0.86, "centre's_neighbours": [{"atoms": "Si3–Ge6", "group": "GeH₃, which leaves", "length_ang": 2.58, "bond_order": 0.69, "charge": -0.02}, {"atoms": "Si3–O2", "group": "O(Si)", "length_ang": 1.718, "bond_order": 0.62, "charge": -0.98, "hydrogen_bonds_accepted": 1, "angle_from_the_leaving_atom": 84}, {"atoms": "Si3–Ge4", "group": "GeH₃", "length_ang": 2.407, "bond_order": 0.91, "charge": 0.16, "angle_from_the_leaving_atom": 90}, {"atoms": "Si3–Ge5", "group": "GeH₃", "length_ang": 2.409, "bond_order": 0.91, "charge": 0.15, "angle_from_the_leaving_atom": 90}, {"atoms": "Si3–O9", "group": "OH", "length_ang": 1.817, "bond_order": 0.47, "charge": -0.87, "hydrogen_bonds_accepted": 1, "angle_from_the_leaving_atom": 172}], "other_changing_bonds": [{"atoms": "O7–H23", "length_ang": 1.272, "bond_order": 0.36}, {"atoms": "O7–H24", "length_ang": 1.025, "bond_order": 0.66}, {"atoms": "O8–H23", "length_ang": 1.154, "bond_order": 0.47}, {"atoms": "O9–H24", "length_ang": 1.555, "bond_order": 0.18}]}, {"point": "intermediate 2", "what": "an adduct", "molecules": "Ge₃Si₂H₁₃O₂⁻ + H₃O⁺ + 2 H₂O", "free_energy_at_25_C_kJ_per_mol": {"ωB97M-V": 94.2, "PBE0-D3(BJ)": 89.0, "r²SCAN-D4": 81.8, "LC-ωPBE-D3(BJ)": 99.4, "ωB97M-V in C-PCM": 106.7}, "energy_without_thermal_terms_by_ωB97M-V_kJ_per_mol": 34.4, "centre": "Si3", "centre's_charge": 0.87, "centre's_neighbours": [{"atoms": "Si3–Ge6", "group": "GeH₃, which leaves", "length_ang": 2.588, "bond_order": 0.68, "charge": -0.03}, {"atoms": "Si3–O2", "group": "O(Si)", "length_ang": 1.824, "bond_order": 0.46, "charge": -1.02, "hydrogen_bonds_accepted": 1, "angle_from_the_leaving_atom": 172}, {"atoms": "Si3–Ge4", "group": "GeH₃", "length_ang": 2.407, "bond_order": 0.91, "charge": 0.15, "angle_from_the_leaving_atom": 89}, {"atoms": "Si3–Ge5", "group": "GeH₃", "length_ang": 2.413, "bond_order": 0.89, "charge": 0.14, "angle_from_the_leaving_atom": 89}, {"atoms": "Si3–O9", "group": "OH", "length_ang": 1.717, "bond_order": 0.65, "charge": -0.85, "hydrogen_bonds_accepted": 1, "angle_from_the_leaving_atom": 85}]}, {"point": "saddle 4", "what": "Between the two ends of its descents, Si3–Ge6 breaks.", "unstable_mode_per_cm": "106i", "that_mode_mostly_changes": ["Si3–Ge6"], "free_energy_at_25_C_kJ_per_mol": {"ωB97M-V": 91.2, "PBE0-D3(BJ)": 91.1, "r²SCAN-D4": 86.9, "LC-ωPBE-D3(BJ)": 106.1, "ωB97M-V in C-PCM": 103.3}, "energy_without_thermal_terms_by_ωB97M-V_kJ_per_mol": 37.5, "note": "By ωB97M-V, with the thermal terms, it lies under a neighbouring minimum, and so is no barrier from that side.", "centre": "Si3", "centre's_charge": 1.0, "centre's_neighbours": [{"atoms": "Si3–Ge6", "group": "GeH₃, which leaves", "length_ang": 3.086, "bond_order": 0.29, "charge": -0.28}, {"atoms": "Si3–O2", "group": "O(Si)", "length_ang": 1.714, "bond_order": 0.61, "charge": -1.01, "hydrogen_bonds_accepted": 1, "angle_from_the_leaving_atom": 173}, {"atoms": "Si3–Ge4", "group": "GeH₃", "length_ang": 2.386, "bond_order": 0.93, "charge": 0.19, "angle_from_the_leaving_atom": 80}, {"atoms": "Si3–Ge5", "group": "GeH₃", "length_ang": 2.384, "bond_order": 0.93, "charge": 0.19, "angle_from_the_leaving_atom": 80}, {"atoms": "Si3–O9", "group": "OH", "length_ang": 1.704, "bond_order": 0.67, "charge": -0.84, "hydrogen_bonds_accepted": 1, "angle_from_the_leaving_atom": 78}]}, "intermediate 1", "saddle 2", "the products' complex"], "barrier_at_25_C_kJ_per_mol": {"ωB97M-V": 94.2, "PBE0-D3(BJ)": 91.1, "r²SCAN-D4": 86.9, "LC-ωPBE-D3(BJ)": 106.1, "ωB97M-V in C-PCM": 106.7}}, "net_reaction": {"about": "That bond's reaction with the neutral reagent, between separate molecules in the continuum with no explicit water, each at 1 mol/L but for water, which is pure. Against eight measured equilibria, ωB97M-V's net reactions are 28 kJ/mol (109%) too favourable for the four in which HF replaces a borate's OH, and 6 (47%) off on average for the rest.", "smiles": "O + [SiH3]O[Si]([GeH3])([GeH3])[GeH3] >> O[Si]([GeH3])([GeH3])O[SiH3] + [GeH4]", "free_energy_at_25_C_kJ_per_mol": {"ωB97M-V": -85.8, "PBE0-D3(BJ)": -67.3, "r²SCAN-D4": -81.2, "LC-ωPBE-D3(BJ)": -75.3, "CCSD(T)": -79.5, "ωB97M-V in C-PCM": -90.4}, "energy_without_thermal_terms_by_ωB97M-V_kJ_per_mol": -67.5}, "starts_in_the_search": 9629, "series": ["Si–GeH₃, with GeH₃ or OSiH₃ on the centre, in which what changes is the number of OSiH₃ groups on the centre", "Si(OSiH₃)(GeH₃)₂–GeH₃ with each etchant"], "structures_ang": {"the separate cluster": ["Si 1.829 0.213 2.210", "O 1.259 -0.197 0.722", "Si -0.044 -0.115 -0.310", "Ge -0.592 2.180 -0.731", "Ge 0.579 -1.211 -2.343", "Ge -1.929 -1.213 0.685", "H 1.055 -0.493 3.261", "H 1.708 1.677 2.415", "H 3.252 -0.189 2.279", "H -1.768 2.268 -1.726", "H 0.607 2.945 -1.332", "H -1.011 2.899 0.570", "H 0.948 -2.688 -2.084", "H 1.795 -0.519 -2.996", "H -0.594 -1.173 -3.344", "H -3.136 -1.164 -0.276", "H -1.616 -2.694 0.992", "H -2.340 -0.528 2.007"], "the reactants' complex": ["Si 0.179 -2.484 0.408", "O -0.256 -1.076 -0.353", "Si -1.547 -0.004 -0.337", "Ge -3.609 -1.229 -0.426", "Ge -1.382 1.400 -2.269", "Ge -1.486 1.285 1.687", "O 2.285 0.668 2.079", "O 2.091 0.018 -1.668", "O 1.887 2.295 -0.113", "O 3.595 -1.071 0.382", "H -1.008 -3.366 0.515", "H 1.227 -3.127 -0.412", "H 0.696 -2.185 1.764", "H -3.630 -2.202 -1.624", "H -3.848 -2.047 0.861", "H -4.776 -0.233 -0.586", "H -2.735 2.113 -2.474", "H -1.076 0.564 -3.528", "H -0.292 2.479 -2.117", "H -0.653 2.575 1.540", "H -2.916 1.685 2.107", "H -0.868 0.441 2.825", "H 1.467 0.239 2.376", "H 2.763 -0.021 1.556", "H 2.021 0.893 -1.215", "H 1.262 -0.428 -1.415", "H 0.966 2.596 -0.150", "H 1.954 1.786 0.733", "H 3.158 -0.724 -0.435", "H 4.531 -0.839 0.288"], "saddle 1": ["Si -2.155 2.250 2.523", "O -1.684 1.044 1.516", "Si -0.401 0.542 0.560", "Ge 1.679 0.096 1.673", "Ge -0.515 0.570 -1.837", "Ge 0.491 3.112 0.318", "O -1.010 -1.173 0.612", "O 0.315 -2.934 -0.491", "O 2.478 -1.792 -1.428", "O -1.022 -3.719 -2.597", "H -1.147 2.481 3.587", "H -2.376 3.517 1.784", "H -3.433 1.828 3.147", "H 1.888 -1.385 2.090", "H 2.882 0.477 0.776", "H 1.817 0.942 2.963", "H -1.435 1.712 -2.331", "H 0.892 0.861 -2.418", "H -1.018 -0.731 -2.516", "H 0.776 3.952 1.624", "H -0.368 4.153 -0.499", "H 1.879 3.259 -0.413", "H -1.305 -1.471 1.488", "H -0.272 -2.168 0.009", "H 1.157 -2.494 -0.841", "H -0.211 -3.253 -1.294", "H 3.055 -1.484 -0.710", "H 2.236 -0.982 -1.908", "H -1.410 -2.925 -3.002", "H -1.780 -4.288 -2.386"], "intermediate 1": ["Si -1.929 -0.833 -1.073", "O -0.306 -0.855 -1.360", "Si 1.210 -0.851 -0.711", "Ge 2.675 0.131 -2.320", "Ge 1.772 -3.091 -0.070", "Ge -0.692 -1.084 2.922", "O 0.172 2.504 0.497", "O -1.845 2.339 2.073", "O 1.228 0.147 0.627", "O -0.491 2.784 -1.977", "H -2.243 0.120 0.016", "H -2.394 -2.188 -0.697", "H -2.600 -0.405 -2.323", "H 2.214 1.561 -2.681", "H 2.689 -0.707 -3.615", "H 4.118 0.211 -1.782", "H 2.181 -3.915 -1.311", "H 2.957 -3.103 0.918", "H 0.576 -3.801 0.597", "H -1.827 -0.039 3.376", "H -1.732 -2.205 2.470", "H -0.455 -1.663 4.387", "H 0.635 1.597 0.548", "H -0.659 2.445 1.103", "H -2.689 2.334 1.592", "H -1.807 1.465 2.519", "H 0.727 -0.237 1.435", "H -1.408 2.544 -2.188", "H -0.135 2.619 -0.472", "H 0.058 2.177 -2.502"], "saddle 2": ["Si -1.993 -0.609 -1.167", "O -0.384 -0.826 -1.440", "Si 1.100 -0.841 -0.697", "Ge 2.665 0.022 -2.287", "Ge 1.566 -3.112 -0.079", "Ge -0.478 -0.997 3.079", "O 0.113 2.418 0.578", "O -2.152 2.109 1.812", "O 1.069 0.115 0.637", "O -0.198 2.950 -1.949", "H -2.325 -0.910 0.246", "H -2.743 -1.519 -2.064", "H -2.367 0.795 -1.469", "H 2.326 1.477 -2.692", "H 2.677 -0.823 -3.580", "H 4.100 0.026 -1.717", "H 1.959 -3.946 -1.319", "H 2.734 -3.205 0.928", "H 0.334 -3.790 0.561", "H -1.788 -0.163 3.408", "H -1.122 -2.431 2.980", "H 0.138 -1.067 4.528", "H 0.554 1.453 0.596", "H -0.795 2.322 1.028", "H -2.891 1.930 1.209", "H -2.055 1.292 2.340", "H 0.504 -0.351 1.633", "H -1.020 2.556 -2.286", "H -0.042 2.647 -0.400", "H 0.513 2.480 -2.417"], "the products' complex": ["Si 0.101 2.211 2.089", "O 0.249 1.421 0.653", "Si 1.214 0.804 -0.532", "Ge 0.153 1.212 -2.643", "Ge 3.382 1.808 -0.357", "Ge -2.871 -0.011 0.442", "O 1.391 -0.821 -0.280", "O 0.027 -2.536 -1.765", "O 0.223 -1.929 2.016", "O -1.151 -3.706 0.413", "H -0.014 1.227 3.191", "H 1.293 3.066 2.312", "H -1.118 3.050 2.041", "H -0.437 2.638 -2.680", "H 1.176 1.096 -3.794", "H -0.988 0.212 -2.925", "H 4.035 1.501 1.009", "H 3.300 3.342 -0.508", "H 4.316 1.272 -1.463", "H -1.944 -0.799 -0.491", "H -2.947 1.455 -0.017", "H -2.334 -0.068 1.883", "H 0.889 -1.459 -0.872", "H -0.629 -2.011 -2.250", "H -0.485 -2.998 -1.052", "H -0.411 -1.278 2.354", "H 0.685 -1.465 1.282", "H -4.282 -0.629 0.409", "H -0.723 -3.093 1.061", "H -2.099 -3.511 0.473"], "saddle 3": ["Si 1.675 1.516 -1.665", "O 0.400 1.059 -0.712", "Si -0.543 -0.377 -0.706", "Ge -1.554 -1.217 -2.722", "Ge -1.162 -1.527 1.317", "Ge -2.536 1.230 -0.381", "O 2.689 -1.138 1.018", "O 1.756 0.179 2.829", "O 1.013 -1.287 -0.937", "O 0.507 2.169 1.783", "H 2.969 1.040 -1.123", "H 1.686 2.999 -1.680", "H 1.498 1.012 -3.047", "H -0.881 -2.469 -3.350", "H -3.040 -1.582 -2.482", "H -1.557 -0.132 -3.830", "H -0.278 -2.743 1.714", "H -1.177 -0.589 2.551", "H -2.613 -2.058 1.184", "H -3.993 0.665 -0.245", "H -2.434 2.156 0.884", "H -2.704 2.289 -1.529", "H 2.178 -0.459 1.965", "H 2.031 -1.224 0.237", "H 1.106 -0.362 3.311", "H 1.237 0.976 2.443", "H 0.878 -2.224 -1.145", "H 2.861 -2.040 1.334", "H -0.393 2.281 2.128", "H 0.382 1.857 0.854"], "intermediate 2": ["Si 0.705 1.910 -2.491", "O 0.848 0.808 -1.284", "Si -0.232 -0.522 -0.657", "Ge -1.001 -1.335 -2.788", "Ge -1.679 1.048 0.467", "Ge -1.519 -2.459 0.481", "O 1.296 -1.433 2.705", "O 1.169 1.034 3.010", "O 1.156 -1.243 0.050", "O 2.150 1.888 0.857", "H 1.447 1.481 -3.704", "H 1.272 3.200 -2.023", "H -0.718 2.125 -2.863", "H -0.563 -0.530 -4.041", "H -0.508 -2.786 -3.017", "H -2.547 -1.394 -2.816", "H -1.597 0.917 2.012", "H -1.420 2.547 0.153", "H -3.164 0.769 0.118", "H -1.460 -2.486 2.051", "H -3.062 -2.554 0.223", "H -1.040 -3.910 0.124", "H 1.201 -0.030 2.932", "H 1.252 -1.465 1.708", "H 0.228 1.286 3.046", "H 1.553 1.418 2.111", "H 1.978 -0.796 -0.211", "H 0.480 -1.868 3.002", "H 1.676 1.526 0.062", "H 2.098 2.854 0.782"], "saddle 4": ["Si 2.060 1.688 -2.170", "O 0.788 1.282 -1.195", "Si -0.113 -0.146 -0.900", "Ge -0.405 -1.125 -3.056", "Ge -2.042 0.738 0.187", "Ge -1.505 -2.780 -0.097", "O 0.968 2.781 1.175", "O -0.243 -0.141 3.839", "O 1.059 -0.856 0.111", "O 1.636 0.547 2.229", "H 3.015 2.498 -1.377", "H 1.578 2.488 -3.322", "H 2.737 0.466 -2.669", "H 0.192 -0.247 -4.194", "H 0.263 -2.513 -3.161", "H -1.911 -1.289 -3.342", "H -3.313 0.334 -0.591", "H -2.197 0.200 1.628", "H -2.031 2.289 0.290", "H -1.856 -4.053 -0.981", "H -0.349 -3.468 0.772", "H -2.664 -2.951 0.977", "H -1.057 -0.135 3.307", "H 0.101 3.084 1.488", "H 0.912 0.265 2.901", "H -0.152 -1.057 4.150", "H 0.842 -1.759 0.403", "H 0.799 2.407 0.280", "H 1.495 -0.043 1.413", "H 1.393 1.496 1.907"]}, "run_times": ["search by a learned potential (OrbMol-v2) plus a model of solvation (30 atoms): 620 s on 32 vCPUs (AMD EPYC).", "convergence of saddles, with the descents to their ends, by B3LYP-D4 in C-PCM water, in PySCF, 4 runs (30 atoms): 1,030 to 1,385 s each on 16 vCPUs (AMD EPYC, Intel Xeon).", "relaxation of the lowest candidates by B3LYP-D4 in C-PCM water, in PySCF, 4 runs (30 atoms): 641 to 869 s each on 16 vCPUs (AMD EPYC).", "vibrations by B3LYP-D4 in C-PCM water, in PySCF, 8 runs (30 atoms): 831 to 1,683 s each on 32 vCPUs (AMD EPYC, Intel Xeon).", "search by a learned potential (OrbMol-v2) plus a model of solvation, 3 runs (12 to 18 atoms): 148 to 287 s each on 16 vCPUs (AMD EPYC, Intel Xeon).", "relaxation of the lowest candidates by B3LYP-D4 in C-PCM water, in PySCF, 2 runs (16 to 18 atoms): 201 to 275 s each on 8 vCPUs (AMD EPYC, Intel Xeon).", "vibrations by B3LYP-D4 in C-PCM water, in PySCF, 2 runs (16 to 18 atoms): 213 to 341 s each on 16 vCPUs (AMD EPYC).", "relaxation of the lowest candidates by B3LYP-D4 in C-PCM water, in PySCF, 3 runs (3 to 12 atoms): 17 to 133 s each on 4 vCPUs (AMD EPYC).", "vibrations by B3LYP-D4 in C-PCM water, in PySCF, 3 runs (3 to 12 atoms): 7 to 235 s each on 4 vCPUs (AMD EPYC, Intel Xeon).", "search by a learned potential (OrbMol-v2) plus a model of solvation, 2 runs (3 to 5 atoms): 10 to 15 s each on 4 vCPUs (AMD EPYC).", "def2-TZVPD single points in PySCF, in four functionals in SMD water, and in ωB97M-V also in C-PCM and a vacuum, 8 runs (30 atoms): 686 to 1,146 s each on 8 vCPUs (AMD EPYC, Intel Xeon).", "def2-TZVPD single points in PySCF, in four functionals in SMD water, and in ωB97M-V also in C-PCM and a vacuum, 5 runs (3 to 18 atoms): 18 to 353 s each on 4 vCPUs (AMD EPYC)."]}